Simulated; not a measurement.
{"what": "The passage of one Br atom through monolayer h-BN with a divacancy.", "series": ["Non-metal atoms through monolayer h-BN with a divacancy (the atom changes)", "Br atoms through openings in monolayer h-BN (the opening changes)", "Br atoms through sheets with a divacancy (the sheet changes)"], "method": "Plane-wave PAW DFT in VASP 6.6.1, with Gaussian smearing of 0.01 eV, and a correction of the energy for the cell's dipole. Structures, and every value that names no other method, are from r²SCAN+rVV10 on Γ alone, at its own lattice constant. Structures, paths and vibrations are on quicker settings (450 eV, coarser grids and softer datasets), and the values under energies are single points at 500 eV. At each minimum and top the next lower total moment was tried too. So was the next higher, if the free guest and the empty sheet have that much, if moments were opposed, or if the gap for turning a spin was under 1.2 eV. Where a low-lying state had two or more unpaired electrons on separate atoms, one start with those opposed was tried as well. The values of HSE06+D3(BJ), rev-vdW-DF2, RPBE+D3(0) are single points at those structures, from r²SCAN+rVV10's lowest spin state and any of another total within 0.4 eV, and not their own minima or saddles. D3 is added by the library dftd3, with no three-body term. The periodic cell is neutral, with one guest, and the sheet free-standing, with no substrate or field. Spin is collinear, with no spin–orbit coupling. Energies are static, with no zero-point or thermal terms, except where they say so.", "search": "The learned potential PET-MAD-S 1.6 proposed the structures: it dropped the atom on up to ten spots of each face (or of one, where they're alike) and put it at 16 random places in the sheet, all within 2.5 Å of the defect's middle, and relaxed 7 ways through, of which 1 had its minima relaxed in DFT. The minima and tops given here were then relaxed in r²SCAN+rVV10, with every atom free and the cell fixed, by our own optimiser. A hop's images were roughly relaxed across it, each with a spring to its proposed place, and its saddle was then converged with no spring. A saddle's order was tested only in the guest's own vibrations. The atom was also dropped into the widest channel in r²SCAN+rVV10 itself, and straight over the potential's best landing if that lay within the sheet and no other drop had reached it. The path is the lowest over all those hops, which may be joined through copies by symmetry. Hops that looked far lower than the highest weren't climbed. No path was tried on which the atom stays behind in place of one of the sheet's, or carries one away, so a lower route may exist.", "lab_check": "This kind missed its only measured barrier: r²SCAN+rVV10 gives 4.2 eV for H through flat graphene, four times the 1.0 eV that one lab infers for it (Sun et al., arXiv:1912.09220), perhaps of another process. H's binding to graphene is within 3% of a value inferred from its lifetime on graphite, and Si's bond in graphene's vacancy within 4% of its imaged length. Six of seven observed sites or moments are right. The exception is H on h-BN, which is seen on B in a thin film, and here rests unbonded. Nothing is checked for the chalcogenides, or for a barrier at a defect.", "known_errors": "The search can miss a lower path or minimum. Two random cases that were searched again, harder and from another seed, gave the same within 1 meV, which is too few to say how often. The cell's size is still untested for atoms. The other functionals are at the main one's lattice constant, so part of their spread is strain. In graphene and h-BN, RPBE gains about 0.8 eV for each Å by which the sheet's bonds lengthen in all, which can be most of a low barrier, and rev-vdW-DF2 a third of that. ", "definitions": "A minimum counts if the guest has pulled none of the sheet's atoms from its place and lies within 3.3 Å of the defect's axis, or else only where no other was found. A landing is the lowest such one that an atom dropped from that side relaxed into, which can lie within the sheet, or any lower one on the paths at over 0.5 Å from the middle on that side, if the way from there has the same top. A barrier is the path's top over that landing, so it leaves out the energy to get away again afterwards. The binding energy is the free atom's and the empty sheet's, less that of the deepest minimum that counts, which needn't lie on the path. A height is over the sheet's middle plane, as that lies about the atom. ", "empty_sheet": {"cell": "B35N35", "lattice_constant_A": 2.498, "faces_are_alike": true, "widest_straight_channel_radius_to_the_nuclei_A": 1.8, "buckling_A": 0.03, "cell_moment_muB": 0, "gap_between_the_cells_levels_at_Γ_eV": {"r²SCAN+rVV10": 2.36, "HSE06+D3(BJ)": 3.51}, "about": "It was relaxed from the lowest form that an earlier search, in our DFT code, had found from starts near the plain cut. One whose atoms have hopped to other sites could be lower.", "largest_move_as_the_opening_relaxed_A": 0.34}, "free_atom_moment_muB": {"r²SCAN+rVV10": 1.0, "HSE06+D3(BJ)": 1.0, "rev-vdW-DF2": 1.0, "RPBE+D3(0)": 1.0}, "outcome": "In r²SCAN+rVV10 the top lies 2.9 eV under the free atom, so the barrier and any rate are only those of moving between two bound sites, and not of getting free. In r²SCAN+rVV10 the opening holds the atom 3.2 eV more tightly than the perfect sheet's face does, so getting away costs more than passing.", "energies": {"barrier_from_above_eV": {"r²SCAN+rVV10": 0.84, "HSE06+D3(BJ)": 0.77, "rev-vdW-DF2": 0.72, "RPBE+D3(0)": 0.91}, "binding_energy_eV": {"r²SCAN+rVV10": 3.75, "HSE06+D3(BJ)": 3.72, "rev-vdW-DF2": 3.28, "RPBE+D3(0)": 3.01}, "top_over_the_free_atom_eV": {"r²SCAN+rVV10": -2.92, "HSE06+D3(BJ)": -2.94, "rev-vdW-DF2": -2.56, "RPBE+D3(0)": -2.1}, "deepest_minimum_over_half_a_molecule_of_Br₂_eV": {"r²SCAN+rVV10": -2.6, "HSE06+D3(BJ)": -2.57, "rev-vdW-DF2": -2.05, "RPBE+D3(0)": -1.9}, "top_over_half_a_molecule_of_Br₂_eV": {"r²SCAN+rVV10": -1.76, "HSE06+D3(BJ)": -1.79, "rev-vdW-DF2": -1.32, "RPBE+D3(0)": -0.98}, "deepest_minimum_over_an_adatom_on_the_perfect_sheet_eV": {"r²SCAN+rVV10": -3.23, "HSE06+D3(BJ)": -3.29, "rev-vdW-DF2": -2.7, "RPBE+D3(0)": -2.53}, "top_over_an_adatom_on_the_perfect_sheet_eV": {"r²SCAN+rVV10": -2.39, "HSE06+D3(BJ)": -2.52, "rev-vdW-DF2": -1.97, "RPBE+D3(0)": -1.62}}, "agreement": {"barrier_from_above": "The 4 functionals span 0.19 eV (23% of r²SCAN+rVV10's value), and agree on the sign.", "binding_energy": "The 4 functionals span 0.74 eV (20% of r²SCAN+rVV10's value), and agree on the sign.", "top_over_the_free_atom": "The 4 functionals span 0.84 eV (29% of r²SCAN+rVV10's value), and agree on the sign."}, "the_guest's_vibrations_per_cm": {"about": "Harmonic, and negative where imaginary. The sheet is held still, so the top's lowest, which is taken as the one along the path, can be real. Those under about 100, or 200 for H, are within the noise.", "at_the_landing_from_above": [107, 204, 215], "at_the_top": [34, 279, 326]}, "what_zero_point_energy_would_add_to_the_barrier_eV": 0.0, "rates": {"about": "Passages a second of an atom at the upper landing, by harmonic transition-state theory with no tunnelling: the prefactor times exp(−barrier/kT). The prefactor has only the guest's own vibrations and zero-point energy, with the sheet held still and soft or imaginary modes taken as at least 50 cm⁻¹, so it's rough, by a factor of ten or more. It leaves out getting away on the far side, and the atom's leaving, pairing or etching the sheet by easier ways.", "at_25_C": {"log10_of_the_prefactor_per_s": 12.2, "log10_of_the_rate_per_s": {"r²SCAN+rVV10": -2.0, "HSE06+D3(BJ)": -0.9, "rev-vdW-DF2": 0.0, "RPBE+D3(0)": -3.2}, "spread_in_decades": 3.2}, "at_400_C": {"log10_of_the_prefactor_per_s": 12.2, "log10_of_the_rate_per_s": {"r²SCAN+rVV10": 5.9, "HSE06+D3(BJ)": 6.4, "rev-vdW-DF2": 6.8, "RPBE+D3(0)": 5.4}, "spread_in_decades": 1.4}}, "landing_from_above": {"height_A": 1.5, "nearest_neighbours_A": {"B": [2.04, 2.04]}, "moment_in_the_guest's_paw_sphere_muB": 0.0, "guest_bader_charge_e": -0.55, "largest_move_of_a_sheet_atom_A": 0.79, "sheet_bonds_opened": ["B–B from 1.94 to 2.88 Å"], "cell_moment_muB": {"r²SCAN+rVV10": 1.0, "HSE06+D3(BJ)": 1.0, "rev-vdW-DF2": 1.0, "RPBE+D3(0)": 1.0}, "gap_between_the_cells_levels_at_Γ_eV": {"r²SCAN+rVV10": 1.86, "HSE06+D3(BJ)": 2.68}}, "top_of_the_path": {"height_A": -0.01, "nearest_neighbours_A": {"B": [1.95, 1.95]}, "moment_in_the_guest's_paw_sphere_muB": 0.12, "guest_bader_charge_e": -0.44, "largest_move_of_a_sheet_atom_A": 0.81, "sheet_bonds_opened": ["B–B from 1.94 to 2.98 Å"], "cell_moment_muB": {"r²SCAN+rVV10": 1.0, "HSE06+D3(BJ)": 1.0, "rev-vdW-DF2": 1.0, "RPBE+D3(0)": 1.0}, "gap_between_the_cells_levels_at_Γ_eV": {"r²SCAN+rVV10": 1.13, "HSE06+D3(BJ)": 1.7}, "energy_of_deforming_the_sheet_alone_eV": 1.64}, "path": {"about": "From above to below, in r²SCAN+rVV10 on the quicker settings. Energies count from the landing from above, and the images' include the smearing's entropy. Images are only roughly relaxed, on springs, and can lie a few per cent over a saddle. Of two humps in a hop that mirror each other only one was climbed.", "steps": [{"minimum_eV": 0.0, "height_A": 1.5, "nearest_neighbours_A": {"B": [2.04, 2.04]}}, {"hop": "climbed", "top_eV": 0.83, "images_height_A": [1.5, 1.16, 0.74, -0.01, -0.73, -1.15, -1.5], "images_eV": [0.0, 0.32, 0.73, 0.83, 0.72, 0.33, 0.0], "images_cell_moment_muB": [1.0, 1.0, 1.0, 1.0, 1.0, 1.0, 1.0]}, {"minimum_eV": 0.0, "height_A": -1.5, "nearest_neighbours_A": {"B": [2.04, 2.04]}}], "crosses_this_far_from_the_axis_A": 0.2}, "structures": {"about": "Cartesian positions in Å, from r²SCAN+rVV10, of the guest and then of 24 of the sheet's atoms about its way.", "cell": [[14.99, 0.0, 0.0], [-7.495, 12.982, 0.0], [0.0, 0.0, 14.0]], "empty": ["B -1.98 2.48 0.00", "N -0.88 1.57 0.00", "N -1.92 3.93 0.01", "B 1.91 -3.95 0.01", "B 0.84 -1.61 0.00", "N 1.96 -2.52 0.01", "B 1.81 0.07 0.00", "N 3.16 -0.43 0.00", "B 0.48 2.24 -0.01", "N 1.76 1.56 -0.01", "N 0.55 3.78 -0.01", "B 3.23 -1.86 0.01", "B 4.38 0.32 0.00", "B 3.02 2.39 -0.01", "N 4.32 1.76 0.00", "N -4.36 -0.31 0.00", "N -3.00 -2.36 -0.01", "B -3.14 0.48 0.00", "N -1.80 -0.02 -0.01", "N -3.26 1.88 0.01", "B -0.56 -3.82 -0.01", "N 0.64 -4.62 0.00", "B -1.70 -1.53 -0.01", "N -0.47 -2.30 -0.01"], "landing_from_above": ["Br 0.58 -0.34 1.79", "B -1.87 2.50 -0.06", "N -0.64 1.84 0.05", "N -1.88 3.97 -0.09", "B 1.88 -3.99 0.13", "B 0.60 -2.01 0.63", "N 1.88 -2.55 0.40", "B 2.05 0.48 0.64", "N 3.15 -0.36 0.40", "B 0.57 2.50 0.13", "N 1.89 1.82 0.31", "N 0.62 3.97 0.02", "B 3.14 -1.81 0.35", "B 4.40 0.37 0.14", "B 3.13 2.54 0.09", "N 4.37 1.81 0.05", "N -4.38 -0.36 -0.09", "N -3.12 -2.52 0.02", "B -3.10 0.37 -0.06", "N -1.91 -0.36 0.05", "N -3.14 1.81 -0.11", "B -0.64 -3.99 0.09", "N 0.62 -4.69 0.05", "B -1.88 -1.75 0.13", "N -0.64 -2.55 0.31"], "top_of_the_path": ["Br 0.17 -0.10 -0.02", "B -1.83 2.51 0.29", "N -0.59 1.95 0.64", "N -1.86 3.98 0.26", "B 1.86 -3.99 -0.25", "B 0.55 -1.98 -0.40", "N 1.84 -2.53 -0.23", "B 1.98 0.52 0.38", "N 3.11 -0.33 0.22", "B 0.63 2.62 0.63", "N 1.93 1.89 0.63", "N 0.65 4.05 0.52", "B 3.08 -1.78 0.00", "B 4.39 0.38 0.25", "B 3.18 2.59 0.49", "N 4.40 1.82 0.35", "N -4.38 -0.38 -0.26", "N -3.18 -2.59 -0.52", "B -3.09 0.33 -0.30", "N -1.98 -0.47 -0.66", "N -3.07 1.77 -0.01", "B -0.65 -4.05 -0.49", "N 0.62 -4.72 -0.35", "B -1.95 -1.86 -0.64", "N -0.67 -2.62 -0.64"]}, "run_times": ["r²SCAN+rVV10 relaxations of the perfect sheet's unit in VASP, at eight lattice constants (2 atoms): 412 s on 8 vCPUs (AMD EPYC).", "r²SCAN+rVV10 relaxation in VASP, with any trials of other spin states, 6 runs (70 to 71 atoms): 876 to 6,517 s each on 16 vCPUs (AMD EPYC, Intel Xeon).", "a search for resting places and paths, by the learned potential PET-MAD-S 1.6 (71 atoms): 589 s on 8 vCPUs (AMD EPYC).", "r²SCAN+rVV10 relaxation of one image across its path, in VASP, 6 runs (71 atoms): 738 to 1,572 s each on 16 vCPUs (AMD EPYC, Intel Xeon).", "r²SCAN+rVV10 search for a saddle in VASP, with the guest's vibrations and any trials of other spin states there (71 atoms): 2,573 s on 16 vCPUs (AMD EPYC).", "single points in VASP, with any trials of other spin states, by r²SCAN+rVV10, rev-vdW-DF2, RPBE+D3(0), 3 runs (70 to 71 atoms): 942 to 3,489 s each on 16 vCPUs (AMD EPYC, Intel Xeon).", "single points in VASP, with any trials of other spin states, by r²SCAN+rVV10, HSE06+D3(BJ), 3 runs (70 to 71 atoms): 473 to 758 s each on 32 vCPUs (AMD EPYC, Intel Xeon).", "single points in VASP, with any trials of other spin states, by r²SCAN+rVV10 (70 atoms): 2,949 s on 16 vCPUs (AMD EPYC).", "the guest's vibrations by finite differences, in r²SCAN+rVV10, in VASP (71 atoms): 1,221 s on 16 vCPUs (Intel Xeon).", "single points in VASP, with any trials of other spin states, by r²SCAN+rVV10, rev-vdW-DF2, RPBE+D3(0), 2 runs (1 to 2 atoms): 210 to 493 s each on 8 vCPUs (AMD EPYC).", "single points in VASP, with any trials of other spin states, by r²SCAN+rVV10, HSE06+D3(BJ), 2 runs (1 to 2 atoms): 146 to 341 s each on 8 vCPUs (AMD EPYC).", "single points in VASP, with any trials of other spin states, by r²SCAN+rVV10 (1 atoms): 458 s on 8 vCPUs (AMD EPYC).", "r²SCAN+rVV10 relaxation in VASP, with any trials of other spin states (2 atoms): 178 s on 8 vCPUs (AMD EPYC)."]}